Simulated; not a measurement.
{"fragment": "CH3I", "formula": "CH3I", "face": "η₂-CuAl(001)", "about": "Part of a network of reactions for the thermal atomic layer deposition of CuAl on itself. The slab was cut from the crystal at rev-vdW-DF2's lattice (a = 12.064, b = 4.085, c = 6.914 Å), and is 11.3 Å thick, with its lowest 70% of atoms held and Al and Cu outermost. That cell is monoclinic, with β = 124.9°. In rev-vdW-DF2 it had the lowest surface energy of 43 endings of 6 low-index faces that aren't polar, each in its smallest cell, at chemical potentials midway between those of the film's equilibria with its two neighbouring solids. In rev-vdW-DF2's tests of this slab with Cl, CO and an adatom, a finer k-mesh than the energies' moved an energy of adsorption by up to 0.02 eV (1.6%), a wider cell (where the site was the same) by 0.01 eV (1.1%), and more held layers by 0.05 eV (3.6%), where the percentages are of those energies' mean size. The film is taken to be this form of the crystal, though it may grow in another, or be amorphous.", "method": "Plane-wave PAW DFT. rev-vdW-DF2 made the structures and vibrations, from starts that learned potentials proposed, and r²SCAN+rVV10, optB88-vdW and RPBE are single points on those structures. optB88-vdW is close kin to rev-vdW-DF2, so their agreement shows little, and RPBE has no dispersion, so it binds large fragments too weakly. A star marks what is adsorbed. Each fragment is alone in its cell on a clean face, where a film that grows is crowded and rough. Energies are electronic, with no zero-point energy unless they say so. The slab is Al60Cu55, with its lowest 80 atoms held, in a cell of 1.23 nm² by 30 Å, with a dipole correction. Its k-mesh is 2×2 shifted for structures and 3×3 shifted for energies, which are extrapolated from a Gaussian smearing of 0.2 eV. Each energy had a search for lower electronic states. rev-vdW-DF2's also tested for a magnet, and the other methods have spin only where it found one. Free molecules and solids were relaxed in rev-vdW-DF2 too, in cells and meshes of their own, and each method has one cutoff for them and the slab. Atoms count as bonded within 1.22 times the sum of their covalent radii plus 0.1 Å, and hollows of different stacking aren't told apart. Wavenumbers are with the slab held still, so by the reduced mass the stretch of a bond to one of its atoms is too low, by up to about half where that atom is much the lighter.", "search": "The learned potential PET-MAD relaxed 40 starts, which were made by docking it at random sites. It then tried 16 changes to the lowest. Another learned potential relaxed 96 more starts. DFT relaxed 5 of the proposed structures.", "known_errors": ["Against 9 binding energies of H, O and small molecules on Ru, Rh and Ir, derived from measurements, the mean absolute error was 0.33 eV (29% of the mean size) in rev-vdW-DF2, 0.49 (43%) in r²SCAN+rVV10, 0.33 (29%) in optB88-vdW and 0.29 (25%) in RPBE. In rev-vdW-DF2, all of them were too strong. RPBE's error is mostly that of NH₃ and two alkanes, which it binds too weakly or not at all. In rev-vdW-DF2, 7 differences between them of over 0.2 eV (0.61 on average) were 25% off, and 100% had the right sign. So rev-vdW-DF2 missed our pass mark (0.2 eV and 25%, with differences under 50% off and 85% right in sign). Trends between faces are barely tested. No measured case had a halogen, a precursor or a large ligand, or was on Mo or a compound.", "A random 75 early fragments were searched again, about three times as hard and from another seed. In rev-vdW-DF2 that found a state over 0.1 eV lower (3% of a mean formation energy) in 6 of them, by at most 0.8 eV. The larger ones among them had had about 50 to 65 starts on PET-MAD, where later ones have 112."], "adsorption_energy_eV": {"reaction": "CH3I(g) → CH3I*", "rev-vdW-DF2": -0.6, "r²SCAN+rVV10": -0.62, "optB88-vdW": -0.65, "RPBE": -0.09, "range": "0.56 eV, 114% of their mean size (0.05 eV without RPBE)", "signs": "agree"}, "formation_energy_eV": {"reaction": "CH4(g) + HI(g) → CH3I* + H2(g)", "rev-vdW-DF2": 0.06, "r²SCAN+rVV10": 0.11, "optB88-vdW": -0.02, "RPBE": 0.64, "range": "0.66 eV, 318% of their mean size (0.13 eV without RPBE)", "signs": "too near zero to tell"}, "desorption": {"about": "Whole, by detailed balance with an ideal gas, assuming that every collision sticks with no barrier, on 15 sites a nm². It may react sooner. The adsorbate's atoms vibrate harmonically on a rigid slab, with imaginary modes and those under 50 cm⁻¹ raised to that, which understates the entropy of what is loosely bound.", "°C": [200, 300, 400], "rev-vdW-DF2_zero_point_change_on_adsorbing_eV": 0.01, "free_energy_of_adsorption_at_10_Pa_eV": {"rev-vdW-DF2": [0.48, 0.69, 0.9], "r²SCAN+rVV10": [0.46, 0.68, 0.89], "optB88-vdW": [0.43, 0.65, 0.85]}, "log10_rate_constant_per_s": {"rev-vdW-DF2": [9.0, 9.9, 10.5], "r²SCAN+rVV10": [8.8, 9.7, 10.4], "optB88-vdW": [8.4, 9.5, 10.2], "range": [0.6, 0.4, 0.3]}, "unbound_at_this_structure_or_too_weakly_bound_for_a_rate_in": ["RPBE"]}, "in_rev-vdW-DF2": {"bonded": "I to 1 Al", "bonds_to_the_slab_Å": {"I5–Al(s)": [2.9]}, "own_bonds_Å": {"C1–H2": 1.09, "C1–H3": 1.09, "C1–H4": 1.09, "C1–I5": 2.19}, "bader_charge_e": -0.1, "bader_charges_e": {"C1": -0.17, "H2": 0.05, "H3": 0.05, "H4": 0.05, "I5": -0.09}, "work_function_eV": {"clean": 4.09, "with_it": 3.56}, "largest_move_of_a_slab_atom_Å": 0.17, "wavenumbers_cm-1": "24 33 49 62 73 92 442 833 841 1195 1400 1405 2983 3099 3108", "poses_and_their_eV_above_it_on_the_structures_mesh": [["I to 1 Al", 0.0], ["I to 1 Al", 0.05], ["I to 1 Cu", 0.26]], "structure_Å": "C1 0.00 0.00 3.74; H2 -0.50 0.93 3.45; H3 1.06 0.00 3.46; H4 -0.16 -0.25 4.79; I5 -0.94 -1.59 2.56; Al(s) -0.28 -0.48 -0.04"}, "run_times": ["a search for a fragment's poses with the learned potential PET-MAD (120 atoms): 367 s on 16 vCPUs (Intel Xeon).", "relaxations with a learned potential, and not DFT (120 atoms): 14 s on one shared H100.", "rev-vdW-DF2 relaxation of a slab, 6 runs (115 to 120 atoms): 109 to 472 s each on 16 vCPUs (AMD EPYC, Intel Xeon).", "rev-vdW-DF2 single point on a slab, with a search for lower electronic states, 3 runs (115 to 120 atoms): 36 to 1,276 s each on 16 vCPUs (AMD EPYC, Intel Xeon).", "r²SCAN+rVV10 single point on a slab, with a search for lower electronic states, 2 runs (115 to 120 atoms): 228 to 521 s each on 16 vCPUs (AMD EPYC, Intel Xeon).", "optB88-vdW single point on a slab, with a search for lower electronic states, 2 runs (115 to 120 atoms): 135 to 183 s each on 16 vCPUs (Intel Xeon).", "RPBE single point on a slab, with a search for lower electronic states, 2 runs (115 to 120 atoms): 85 to 156 s each on 16 vCPUs (AMD EPYC, Intel Xeon).", "rev-vdW-DF2 force constants of an adsorbate by finite differences in the DFT code (120 atoms): 1,944 s on 16 vCPUs (Intel Xeon)."]}